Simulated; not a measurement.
{"subject": "A step of wet etching: the Ti–N bond of Ti(OH)₃–NH₂, attacked in water by HCl, with 3 further water molecules", "context": "The cluster is a free molecule that stands for one site of the oxidised surface of a nitride of Ti, with no lattice to hold it. A metal starts with at most four neighbours here, fewer than it has in many solids, and so may react far more easily than its film. Its levels include its uptake of water, which is taken to be fast, so they aren't like for like with a nonmetal's. It can take up only the case's own few waters, which it shares with any second metal, so it may still have too few. The etchant is met in hydrochloric acid and the SC-2 clean. Clusters and etchants are crossed systematically, so this needn't be a workable etch, and one step's rate isn't a film's etch rate.", "cluster_smiles": "[OH][Ti:1]([OH])([OH])[NH2:2]", "etchant_smiles": "[ClH:3]", "numbered_atoms": "1 is the centre, 2 leaves it, and 3 or an atom like it attacks. Protons on N, O, S and halogens are free to move, so the names are of the starting forms.", "total_charge": 0, "method": {"search": "A learned potential (OrbMol-v2), with a correction for the solvent that we fitted to DFT, searched at random for the complexes, intermediates and saddles, with protons passing directly or by way of the other molecules. It kept only paths on which the named etchant breaks the named bond, though a water may bind the centre too, and which leave the cluster's other bonds whole. So an attack by another of the molecules, on another bond or on a capping group may be faster. Most of that search ran on a quicker network that we taught to copy the potential, which then refined the lowest. A second search tried more of the waters on each metal, and other ways of sharing them and their protons, at the minima and saddles of the likelier paths, and a third did so again at those that then seemed to decide the barrier. DFT converged those that seemed clearly lower, and ωB97M-V chose among them. B3LYP-D4 binds each of a metal's ligands about 10 kJ/mol more weakly than ωB97M-V. That, and its liking for H₃O⁺, were then allowed for in choosing those forms, the paths and the side wells. All structures are closed shells, so no path by way of radicals, or of the solid's own electrons and holes, was searched.", "structures_and_vibrations": "B3LYP-D4 in PySCF, in a C-PCM continuum of water with SMD's radii (but at least 2 Å for metals), then converged the lowest candidates, followed each saddle downhill to both its ends by relaxations in short steps, and gave the vibrations, by differences of its forces. Its basis is def2-SVP on H to F, and def2-TZVP on heavier atoms without the main groups' f functions, with diffuse functions on N, chalcogens and halogens. Every structure, vibration and energy here is from DFT or beyond. ", "energies": "Final energies are single points by PySCF, in the def2-TZVPD basis with density fitting, in SMD's continuum of water at 25 °C, with SMD18's radii for Br and I and at least 2 Å for each metal. Elements past Kr have def2's scalar-relativistic core potentials, and there is no other relativity, no spin–orbit coupling and no counterpoise correction. The second continuum is C-PCM, with 1.2 times the van der Waals radii (1.32 Å for H, and at least 2.4 Å for metals) and no surface tensions. The values in a vacuum are on the same structures. There most ions with two or more negative charges don't bind their last electrons, which only the basis holds in. CCSD(T) is a composite estimate of its basis limit in a vacuum, with ωB97M-V's solvation energy added: Hartree–Fock in quadruple zeta, MP2's correlation extrapolated from triple and quadruple zeta (both by PySCF), and Psi4's DLPNO-CCSD(T) less its local MP2 in triple zeta, with its normal cut-offs, but for a tight one on pairs and looser ones on triples. The bases are jun-cc-pV(n+d)Z for H, B to F and Al to Cl, cc-pwCVnZ for the d block, and aug-cc-pwCVnZ less its highest diffuse shell for the heavier p block, with core potentials from Cu on. The d block's outer cores and the heavier p block's d shells are correlated, and other cores are frozen. On 14 small reactions of ours, the local approximation was 0.014 eV (0.6% of their mean size) from canonical CCSD(T) on average, and at most 0.04 eV (3%), and bound every complex a little too weakly.", "charges_and_bond_orders": "Charges, Wiberg's bond orders (both in intrinsic atomic orbitals) and frontier levels are ωB97M-V's in SMD. Atoms are numbered by their lines in that point's own structure, and angles are in degrees.", "free_energies": "A free energy adds to each method's energy the zero-point and thermal terms of a rigid rotor and harmonic oscillator, with Grimme's free-rotor entropy for soft modes, at 1 mol/L. Each state is the lowest arrangement that was found for it, with no symmetry number or entropy of conformers, so values are for one bond. Changes of conformer and of hydrogen bonds, the moves of protons away from an intermediate's centre or within the reactants' and products' complexes, and a metal's uptake of water are all taken to be fast.", "barriers_and_rates": "The barrier is the largest rise in free energy along the path, from the separate reactants, their complex, or any intermediate that is reached before that rise's top. B3LYP-D4, with estimated thermal terms, judges which minima off the path are so reached. But where such a minimum seemed deep enough to raise the barrier, and its way in lay within about 30 kJ/mol of that top, ωB97M-V at 25 °C settles it for all methods. Every method's barrier is along the path that is lowest by ωB97M-V, which needn't be its own lowest. Rates are Eyring's, with no tunnelling or recrossing. The continuum is that of pure water at 25 °C at every temperature, which is a rough stand-in for a hot or concentrated bath, and its own entropy is counted in the energy. Bringing molecules together costs a gas's entropy here, so a barrier from the separate reactants probably grows too fast with temperature, by roughly 15 kJ/mol in 100 K, and these rates give no reliable activation energy."}, "known_errors": "These calculations missed their check against measurements, in every method. On 31 measured rates of molecules in water, ωB97M-V's barriers are 13 kJ/mol (17%) off on average, which is over a hundredfold in rate. It orders 49 of 53 clearly different pairs of molecules' rates rightly, but its differences are about as far off as the measured ones are large. Against 19 etch rates of Si, Ge and their compounds, each taken as one site's barrier, it's 27 kJ/mol (30%) off, and orders only 16 of 21 clear pairs rightly, so it doesn't predict selectivities. Its 22 activation energies are 30 kJ/mol (51%) too low on average. No molecule tested an oxidation, fluoride's attack on Si, or any bond of Si or Ge but Si–O, and nothing tested HfO₂, ZrO₂, a low-k film or any III–V compound but AlN. For metals, ωB97M-V's barriers are 15 kJ/mol (29%) too low on average for eight exchanges on dissolved Al and Ga. Against nine etch rates of metals' oxides they are 44 (54%) too low, and order only 8 of 14 clear pairs rightly. In our own tests, three new searches in place of the one, with an earlier and less thorough way of following them up, moved 102 barriers by 4 kJ/mol (6%) on average, 13 of them by over 10, and by at most 26. Converging and vibrating the structures again in a triple-zeta basis on every atom moved 21 smaller cases' barriers by 1.2 kJ/mol (1.4%) on average, and by at most 4. The forces leave out the grid's response. Adding it, on a finer grid, moved 34 structures' free energies by 0.3 kJ/mol on average (0.4% of a typical barrier), and by at most 3.", "separate_reactants": {"about": "The zero of every level is the cluster alone at 1 mol/L, and the etchant together with its waters at 1 mol/L, each in the continuum. That leaves out the coming together of Cl⁻ and H₃O⁺ from a dilute bath, whose free energy is +22 kJ/mol by ωB97M-V at 1 mol/L, from three waters round each. The cluster's form has NH₃(Ti) and O(Ti) in place of the named form's NH₂(Ti) and OH(Ti), since none was found that is clearly lower by ωB97M-V. Its metal has taken up no more water there, so the other levels include any that it then binds.", "cluster": {"centre": "Ti2", "centre's_charge": 1.43, "centre's_neighbours": [{"atoms": "Ti2–N1", "group": "NH₃, which leaves", "length_ang": 2.144, "bond_order": 0.42, "charge": -0.8, "hydrogen_bonds_accepted": 0}, {"atoms": "Ti2–O3", "group": "OH", "length_ang": 1.855, "bond_order": 0.87, "charge": -0.86, "hydrogen_bonds_accepted": 0, "angle_from_the_leaving_atom": 107}, {"atoms": "Ti2–O4", "group": "O", "length_ang": 1.659, "bond_order": 1.81, "charge": -0.78, "hydrogen_bonds_accepted": 0, "angle_from_the_leaving_atom": 105}, {"atoms": "Ti2–O5", "group": "OH", "length_ang": 1.855, "bond_order": 0.87, "charge": -0.86, "hydrogen_bonds_accepted": 0, "angle_from_the_leaving_atom": 107}], "highest_filled_eV": -11.092, "lowest_empty_eV": 0.663}, "etchant_with_its_waters": {"molecules": "Cl⁻ + H₃O⁺ + 2 H₂O", "highest_filled_eV": -9.665}}, "mechanism": "binding first: the metal takes a new group, beside its waters or in place of one, and the bond breaks afterwards", "lowest_path_found": [{"point": "the reactants' complex", "molecules": "TiH₁₀NO₅⁺ + Cl⁻ + H₂O", "free_energy_at_25_C_kJ_per_mol": {"ωB97M-V": -57.1, "PBE0-D3(BJ)": -41.8, "r²SCAN-D4": -47.0, "LC-ωPBE-D3(BJ)": -51.4, "ωB97M-V in C-PCM": -66.8}, "energy_without_thermal_terms_by_ωB97M-V_kJ_per_mol": -116.1, "centre": "Ti2", "centre's_charge": 1.38, "centre's_neighbours": [{"atoms": "Ti2–N5", "group": "NH₃, which leaves", "length_ang": 2.19, "bond_order": 0.39, "charge": -0.78, "hydrogen_bonds_accepted": 0}, {"atoms": "Ti2–O1", "group": "O", "length_ang": 1.646, "bond_order": 1.94, "charge": -0.68, "hydrogen_bonds_accepted": 0, "angle_from_the_leaving_atom": 98}, {"atoms": "Ti2–O3", "group": "OH", "length_ang": 1.869, "bond_order": 0.88, "charge": -0.84, "hydrogen_bonds_accepted": 0, "angle_from_the_leaving_atom": 92}, {"atoms": "Ti2–O4", "group": "OH₂", "length_ang": 2.109, "bond_order": 0.37, "charge": -0.71, "hydrogen_bonds_accepted": 0, "angle_from_the_leaving_atom": 159}, {"atoms": "Ti2–O8", "group": "OH₂", "length_ang": 2.466, "bond_order": 0.14, "charge": -0.77, "hydrogen_bonds_accepted": 0, "angle_from_the_leaving_atom": 81}, {"atoms": "Ti2–O9", "group": "OH₂", "length_ang": 2.212, "bond_order": 0.28, "charge": -0.73, "hydrogen_bonds_accepted": 0, "angle_from_the_leaving_atom": 80}]}, {"point": "saddle 1", "what": "Between the two ends of its descents, Ti2–Cl6 forms.", "unstable_mode_per_cm": "87i", "that_mode_mostly_changes": ["Ti2–Cl6"], "free_energy_at_25_C_kJ_per_mol": {"ωB97M-V": -36.1, "PBE0-D3(BJ)": -25.2, "r²SCAN-D4": -33.2, "LC-ωPBE-D3(BJ)": -26.1, "ωB97M-V in C-PCM": -54.9}, "energy_without_thermal_terms_by_ωB97M-V_kJ_per_mol": -92.0, "centre": "Ti2", "centre's_charge": 1.46, "centre's_neighbours": [{"atoms": "Ti2–N5", "group": "NH₃, which leaves", "length_ang": 2.181, "bond_order": 0.41, "charge": -0.77, "hydrogen_bonds_accepted": 0}, {"atoms": "Ti2–O1", "group": "OH", "length_ang": 1.839, "bond_order": 0.97, "charge": -0.78, "hydrogen_bonds_accepted": 0, "angle_from_the_leaving_atom": 89}, {"atoms": "Ti2–O3", "group": "OH", "length_ang": 1.875, "bond_order": 0.85, "charge": -0.8, "hydrogen_bonds_accepted": 1, "angle_from_the_leaving_atom": 88}, {"atoms": "Ti2–O4", "group": "OH", "length_ang": 1.804, "bond_order": 1.08, "charge": -0.72, "hydrogen_bonds_accepted": 0, "angle_from_the_leaving_atom": 93}, {"atoms": "Ti2–Cl6", "group": "Cl", "length_ang": 2.845, "bond_order": 0.24, "charge": -0.73, "hydrogen_bonds_accepted": 1, "angle_from_the_leaving_atom": 82}, {"atoms": "Ti2–O8", "group": "OH₂", "length_ang": 2.118, "bond_order": 0.37, "charge": -0.72, "hydrogen_bonds_accepted": 0, "angle_from_the_leaving_atom": 171}]}, {"point": "intermediate 1", "what": "an intermediate with the bond whole, and a new group other than water on the metal", "molecules": "TiH₈NO₄Cl + 2 H₂O", "free_energy_at_25_C_kJ_per_mol": {"ωB97M-V": -49.7, "PBE0-D3(BJ)": -35.2, "r²SCAN-D4": -39.4, "LC-ωPBE-D3(BJ)": -44.3, "ωB97M-V in C-PCM": -67.4}, "energy_without_thermal_terms_by_ωB97M-V_kJ_per_mol": -109.8, "centre": "Ti2", "centre's_charge": 1.31, "centre's_neighbours": [{"atoms": "Ti2–N5", "group": "NH₃, which leaves", "length_ang": 2.185, "bond_order": 0.39, "charge": -0.78, "hydrogen_bonds_accepted": 0}, {"atoms": "Ti2–O3", "group": "O", "length_ang": 1.646, "bond_order": 1.94, "charge": -0.68, "hydrogen_bonds_accepted": 0, "angle_from_the_leaving_atom": 97}, {"atoms": "Ti2–O4", "group": "OH", "length_ang": 1.904, "bond_order": 0.76, "charge": -0.82, "hydrogen_bonds_accepted": 1, "angle_from_the_leaving_atom": 92}, {"atoms": "Ti2–Cl6", "group": "Cl", "length_ang": 2.456, "bond_order": 0.53, "charge": -0.63, "hydrogen_bonds_accepted": 0, "angle_from_the_leaving_atom": 86}, {"atoms": "Ti2–O7", "group": "OH₂", "length_ang": 2.138, "bond_order": 0.33, "charge": -0.72, "hydrogen_bonds_accepted": 0, "angle_from_the_leaving_atom": 161}, {"atoms": "Ti2–O9", "group": "OH₂", "length_ang": 2.58, "bond_order": 0.11, "charge": -0.78, "hydrogen_bonds_accepted": 0, "angle_from_the_leaving_atom": 78}]}, {"point": "saddle 2", "what": "Between the two ends of its descents, Ti2–N5 breaks.", "unstable_mode_per_cm": "142i", "that_mode_mostly_changes": ["Ti2–N5"], "free_energy_at_25_C_kJ_per_mol": {"ωB97M-V": -13.4, "PBE0-D3(BJ)": -1.4, "r²SCAN-D4": -7.9, "LC-ωPBE-D3(BJ)": -6.0, "ωB97M-V in C-PCM": -28.0}, "energy_without_thermal_terms_by_ωB97M-V_kJ_per_mol": -71.9, "centre": "Ti2", "centre's_charge": 1.31, "centre's_neighbours": [{"atoms": "Ti2–N5", "group": "NH₃, which leaves", "length_ang": 2.966, "bond_order": 0.06, "charge": -0.85, "hydrogen_bonds_accepted": 1}, {"atoms": "Ti2–O1", "group": "O", "length_ang": 1.651, "bond_order": 1.86, "charge": -0.66, "hydrogen_bonds_accepted": 1, "angle_from_the_leaving_atom": 165}, {"atoms": "Ti2–O3", "group": "OH", "length_ang": 1.861, "bond_order": 0.9, "charge": -0.83, "hydrogen_bonds_accepted": 0, "angle_from_the_leaving_atom": 77}, {"atoms": "Ti2–O4", "group": "OH₂", "length_ang": 2.196, "bond_order": 0.28, "charge": -0.73, "hydrogen_bonds_accepted": 0, "angle_from_the_leaving_atom": 75}, {"atoms": "Ti2–Cl6", "group": "Cl", "length_ang": 2.376, "bond_order": 0.64, "charge": -0.57, "hydrogen_bonds_accepted": 0, "angle_from_the_leaving_atom": 88}, {"atoms": "Ti2–O8", "group": "OH₂", "length_ang": 2.119, "bond_order": 0.34, "charge": -0.72, "hydrogen_bonds_accepted": 0, "angle_from_the_leaving_atom": 64}]}, {"point": "the products' complex", "molecules": "TiH₂O₃Cl⁻ + NH₄⁺ + 3 H₂O", "free_energy_at_25_C_kJ_per_mol": {"ωB97M-V": -48.5, "PBE0-D3(BJ)": -52.8, "r²SCAN-D4": -52.3, "LC-ωPBE-D3(BJ)": -48.4, "ωB97M-V in C-PCM": -63.9}, "energy_without_thermal_terms_by_ωB97M-V_kJ_per_mol": -98.0, "centre": "Ti2", "centre's_charge": 1.32, "centre's_neighbours": [{"atoms": "Ti2–N5", "group": "NH₄, which leaves", "length_ang": 3.903, "bond_order": 0, "charge": -0.62, "hydrogen_bonds_accepted": 0}, {"atoms": "Ti2–O1", "group": "OH", "length_ang": 1.852, "bond_order": 0.86, "charge": -0.83, "hydrogen_bonds_accepted": 1}, {"atoms": "Ti2–O3", "group": "O", "length_ang": 1.67, "bond_order": 1.73, "charge": -0.75, "hydrogen_bonds_accepted": 1}, {"atoms": "Ti2–O4", "group": "OH", "length_ang": 1.874, "bond_order": 0.8, "charge": -0.82, "hydrogen_bonds_accepted": 1}, {"atoms": "Ti2–Cl6", "group": "Cl", "length_ang": 2.327, "bond_order": 0.7, "charge": -0.55, "hydrogen_bonds_accepted": 0}], "imaginary_modes_counted_as_real_per_cm": ["13i"]}], "barrier": {"at_25_C_kJ_per_mol": {"ωB97M-V": 43.7, "PBE0-D3(BJ)": 40.4, "r²SCAN-D4": 39.1, "LC-ωPBE-D3(BJ)": 45.3, "ωB97M-V in C-PCM": 39.4}, "range_over_the_methods_kJ_per_mol": 6.2, "that_range_as_percent_of_ωB97M-V's_barrier": 14, "by_ωB97M-V_it_runs": "from the reactants' complex to saddle 2", "its_parts_by_ωB97M-V_kJ_per_mol": {"energy_in_a_vacuum": 24.2, "the_continuum": 20.0, "zero_point_energy": -2.0, "thermal_enthalpy": -1.2, "minus_T_times_entropy": 2.7}, "the_same_rise_by_the_structures'_B3LYP-D4_kJ_per_mol": 41.8}, "rates": [{"celsius": 25, "barrier_by_ωB97M-V_kJ_per_mol": 43.7, "log10_of_the_rate_per_second_with_1_mol_per_L_of_etchant_with_its_parts_together": {"ωB97M-V": 5.1, "PBE0-D3(BJ)": 5.7, "r²SCAN-D4": 5.9, "LC-ωPBE-D3(BJ)": 4.8, "ωB97M-V in C-PCM": 5.9}}, {"celsius": 80, "barrier_by_ωB97M-V_kJ_per_mol": 44.3, "log10_of_the_rate_per_second_with_1_mol_per_L_of_etchant_with_its_parts_together": {"ωB97M-V": 6.3, "PBE0-D3(BJ)": 6.8, "r²SCAN-D4": 7.0, "LC-ωPBE-D3(BJ)": 6.1, "ωB97M-V in C-PCM": 7.0}}], "net_reaction": {"about": "That bond's reaction with the neutral reagent, between separate molecules in the continuum with no explicit water, each at 1 mol/L but for water, which is pure. The form of [NH2][Ti]([OH])([OH])[OH] that is used has NH₃(Ti) and O(Ti) in place of the named form's NH₂(Ti) and OH(Ti), since none was found that is clearly lower by ωB97M-V. Against eight measured equilibria, ωB97M-V's net reactions are 28 kJ/mol (109%) too favourable for the four in which HF replaces a borate's OH, and 6 (47%) off on average for the rest.", "smiles": "Cl + [NH2][Ti]([OH])([OH])[OH] >> N + [OH][Ti]([OH])([OH])[Cl]", "free_energy_at_25_C_kJ_per_mol": {"ωB97M-V": -49.4, "PBE0-D3(BJ)": -52.9, "r²SCAN-D4": -55.4, "LC-ωPBE-D3(BJ)": -41.7, "CCSD(T)": -21.1, "ωB97M-V in C-PCM": -55.8}, "energy_without_thermal_terms_by_ωB97M-V_kJ_per_mol": -42.6}, "other_saddles_or_held_points": {"about": "These are the structures' own B3LYP-D4 energies, with no thermal terms, above the reactants' complex. None is on the paths above.", "list": [{"between": ["intermediate 1", "an intermediate with the bond whole, and a new group other than water on the metal"], "is_a_saddle": true, "energy_kJ_per_mol": 114.4, "changing_bonds_ang": ["N–H 1.53", "O–H 1.07", "O–H 1.22", "O–H 1.21"]}, {"between": ["the reactants' complex", "an intermediate with the bond whole, and a new group other than water on the metal"], "is_a_saddle": true, "energy_kJ_per_mol": 118.3, "changing_bonds_ang": ["Ti–Cl 3.15"]}]}, "starts_in_the_search": 30916, "series": ["M(OH)₃–NH₂, in which what changes is the element M", "Ti(OH)₃–NH₂ with each etchant"], "structures_ang": {"the separate cluster": ["N -1.482 -0.209 -0.173", "Ti 0.595 0.201 0.164", "O 1.328 -1.331 0.908", "O 0.614 1.493 1.204", "O 1.339 0.599 -1.489", "H -1.970 0.594 -0.584", "H -1.625 -1.001 -0.810", "H 1.581 -1.404 1.841", "H -1.974 -0.436 0.698", "H 1.593 1.494 -1.760"], "the reactants' complex": ["O -1.637 1.504 1.601", "Ti -0.377 1.042 0.647", "O 0.295 2.627 -0.079", "O -1.502 0.464 -1.041", "N 1.174 0.986 2.191", "Cl 1.129 -2.995 -0.649", "O -0.704 -1.450 -2.652", "O 1.482 0.124 -0.689", "O -0.456 -1.101 1.189", "H 0.916 0.388 2.981", "H -0.106 3.475 0.167", "H -2.452 0.338 -0.893", "H 1.370 1.916 2.570", "H 2.055 0.625 1.816", "H -1.202 -0.276 -1.658", "H -0.155 -2.053 -2.095", "H -1.439 -1.996 -2.973", "H 1.495 -0.858 -0.763", "H 1.454 0.448 -1.602", "H 0.017 -1.767 0.624", "H -1.357 -1.443 1.308"], "saddle 1": ["O -0.991 1.854 0.508", "Ti -0.099 0.660 -0.569", "O 1.214 -0.611 -0.988", "O -0.906 0.807 -2.177", "N 1.361 2.219 -1.010", "Cl 1.393 0.480 1.846", "O -1.262 -0.854 2.819", "O -1.372 -0.872 0.151", "O -0.251 -2.968 -1.153", "H -0.725 2.088 1.410", "H 1.901 -0.799 -0.328", "H 1.995 2.343 -0.216", "H 0.918 3.125 -1.187", "H 1.936 1.995 -1.826", "H -1.661 1.393 -2.356", "H -0.357 -0.469 2.750", "H -1.137 -1.721 3.235", "H -1.117 -1.764 -0.201", "H -1.435 -0.949 1.144", "H 0.450 -2.279 -1.222", "H 0.145 -3.680 -0.627"], "intermediate 1": ["O -2.742 -1.147 0.750", "Ti 1.088 0.485 0.834", "O 2.173 0.110 2.014", "O 0.848 -1.168 -0.080", "N 2.537 1.171 -0.651", "Cl 0.681 2.862 1.302", "O -0.762 0.188 1.865", "O -1.332 -1.451 -1.537", "O -0.436 1.163 -1.134", "H -2.915 -1.988 1.199", "H 2.057 1.512 -1.487", "H -2.362 -1.390 -0.130", "H 3.162 0.416 -0.947", "H 3.128 1.933 -0.310", "H -1.514 -0.334 1.445", "H -1.157 0.985 2.254", "H -0.938 0.382 -1.447", "H 1.353 -1.932 0.235", "H -0.453 -1.517 -1.066", "H -1.101 1.804 -0.841", "H -1.314 -2.085 -2.268"], "saddle 2": ["O 2.075 -0.604 -0.123", "Ti 0.580 -0.886 -0.764", "O 0.768 -0.744 -2.610", "O -0.623 -0.968 1.072", "N -2.232 -0.659 -1.680", "Cl 0.267 -3.240 -0.688", "O -0.188 1.537 1.944", "O -0.255 1.061 -0.707", "O 2.475 1.122 1.987", "H -2.126 -1.676 -1.721", "H 1.634 -0.521 -2.982", "H -0.453 -1.719 1.662", "H -3.076 -0.491 -1.125", "H -2.448 -0.361 -2.635", "H -0.564 -0.145 1.619", "H 0.795 1.530 2.088", "H -0.575 2.152 2.585", "H -1.156 0.796 -1.020", "H -0.348 1.453 0.198", "H 2.419 0.505 1.217", "H 3.031 1.856 1.683"], "the products' complex": ["O -0.576 -0.393 -0.142", "Ti -0.091 0.768 1.218", "O 0.354 -0.100 2.573", "O 1.319 1.852 0.630", "N -0.379 0.677 -2.674", "Cl -1.912 2.122 1.733", "O -0.636 -3.090 0.280", "O 1.309 2.794 -1.912", "O 0.288 -2.792 2.839", "H -0.505 0.184 -1.751", "H 0.230 1.516 -2.510", "H 2.138 1.963 1.137", "H 0.065 0.049 -3.352", "H -1.289 0.975 -3.041", "H -1.536 -3.449 0.285", "H -0.353 -3.085 1.230", "H 0.304 -1.799 2.812", "H 1.342 2.525 -0.957", "H 0.904 3.674 -1.915", "H -0.345 -3.016 3.538", "H -0.630 -1.376 -0.023"]}, "run_times": ["search by a learned potential (OrbMol-v2) plus a model of solvation, 10 runs (10 to 21 atoms): 38 to 1,347 s each on 16 vCPUs (AMD EPYC, Intel Xeon).", "convergence of saddles, with the descents to their ends, by B3LYP-D4 in C-PCM water, in PySCF, 8 runs (21 atoms): 380 to 973 s each on 8 vCPUs (AMD EPYC, Intel Xeon).", "relaxation of the lowest candidates by B3LYP-D4 in C-PCM water, in PySCF, 7 runs (21 atoms): 270 to 469 s each on 8 vCPUs (AMD EPYC, Intel Xeon).", "vibrations by B3LYP-D4 in C-PCM water, in PySCF, 6 runs (21 atoms): 440 to 999 s each on 16 vCPUs (AMD EPYC, Intel Xeon).", "def2-TZVPD single points in PySCF, in four functionals in SMD water, and in ωB97M-V also in C-PCM and a vacuum, 12 runs (2 to 21 atoms): 9 to 753 s each on 4 vCPUs (AMD EPYC).", "search by a learned potential (OrbMol-v2) plus a model of solvation, 4 runs (2 to 10 atoms): 9 to 238 s each on 4 vCPUs (AMD EPYC).", "relaxation of the lowest candidates by B3LYP-D4 in C-PCM water, in PySCF, 5 runs (2 to 11 atoms): 16 to 324 s each on 4 vCPUs (AMD EPYC, Intel Xeon).", "vibrations by B3LYP-D4 in C-PCM water, in PySCF, 5 runs (2 to 11 atoms): 7 to 170 s each on 4 vCPUs (AMD EPYC, Intel Xeon)."]}